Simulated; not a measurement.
{"formula": "MgZn2Se3", "space_group": "Cc", "property": "piezoelectric response", "method": {"name": "r²SCAN, from the Berry phases and stresses of strained cells, the Born charges and the vibrations at Γ, at 0 K", "program": "dft", "known_error": "In our tests of r²SCAN on three crystals like wurtzite, d₃₃ was 2 to 20% from the measured one, and a soft crystal's coefficients, or those whose electrons' and atoms' parts largely cancel, can be much further off."}, "notes": ["The coefficients are the independent ones of one domain, in Voigt's notation, with x along a and y in the plane of a and b. e is for a held strain, and d for a free crystal.", "The remaining notes are on the crystal's structure and ground state.", "The gap in r²SCAN is typically 20 to 30% too narrow, by our tests."], "caution": "Some of these results are doubtful; see the notes after them.", "structure": {"cell": {"a": 7.051, "b": 12.238, "c": 7.042, "beta": 109.34}, "sites": [["Mg", "4a", 0, 0.0856, 0], ["Zn", "4a", 0.0007, 0.2527, 0.5005], ["Zn", "4a", 0.0019, 0.4172, 0.0005], ["Se", "4a", 0.37, 0.411, 0.1162], ["Se", "4a", 0.3714, 0.2432, 0.629], ["Se", "4a", 0.3861, 0.0824, 0.1296]], "relaxed_in": "r²SCAN", "starting_structure": "a calculated one from the Alexandria database"}, "values": {"largest_longitudinal_e_C_per_m2": 0.11, "largest_longitudinal_d_pC_per_N": 1.6, "largest_shear_d_pC_per_N": 2.8, "size_of_hydrostatic_d_pC_per_N": 0.0, "largest_longitudinal_g_mV_m_per_N": 20.5, "largest_thickness_coupling_k2_percent": 0.1, "largest_shear_thickness_coupling_k2_percent": 0.3, "largest_clamped_film_e31f_C_per_m2": 0.1, "largest_harvesting_figure_GPa": 0.1, "e_C_per_m2": {"e11": 0.08, "e12": -0.08, "e13": 0.0, "e15": 0.05, "e24": 0.05, "e26": -0.07, "e31": 0.05, "e32": 0.06, "e33": -0.11, "e35": 0.0}, "d_pC_per_N": {"d11": 1.2, "d12": -1.3, "d13": 0.0, "d15": 1.1, "d24": 1.2, "d26": -2.2, "d31": 0.8, "d32": 0.8, "d33": -1.6, "d35": -0.2}, "elastic_constants_GPa": {"C11": 98.4, "C12": 43.7, "C13": 36.2, "C22": 98.7, "C23": 37.1, "C33": 104, "C44": 22.0, "C55": 21.2, "C66": 27.7, "C15": 9.4, "C25": -9.0, "C35": -0.3, "C46": -9.3}}, "ground_state": {"method": "r²SCAN", "program": "dft", "energy_above_hull_meV_per_atom": 13, "magnetic_order": "none"}, "notes_on_the_results": {"notes": ["The longitudinal e is largest in size along (x, y, z) = (0.01, 0.00, 1.00), at −0.11 C/m². Of that, +0.69 comes from the electrons with the atoms held, and −0.80 from the atoms' shifts.", "A plate's most nearly longitudinal thickness vibration has a coupling k² of up to 0.1%, with the plate's normal along (x, y, z) = (0.02, 0.00, 1.00). Along it, the static permittivity with the cell held is 8.5, and the stiffness against stretching is 104 GPa. A shear thickness vibration's k² is up to 0.3%, with the normal along (x, y, z) = (−0.28, 0.51, 0.81). Its motion is along (x, y, z) = (−0.40, 0.71, −0.59), with an e of 0.09 C/m² in size and a stiffness at zero field of 34.0 GPa. The static permittivity along that normal is 8.5.", "In a film that its substrate holds in the plane, the transverse coefficient e₃₁,f, which is the charge on its faces for a stretch in the plane, is up to 0.10 C/m² in size, with the film's normal along (x, y, z) = (−0.83, 0.00, 0.55). With that normal, e₃₁,f is +0.10 C/m² for a stretch along (x, y, z) = (0.00, 1.00, 0.00), against −0.09 for one across that. Of the +0.10, −0.59 comes from the electrons with the atoms held, and +0.69 from the atoms' shifts. The harvesting figure e₃₁,f²/ε is up to 0.1 GPa, with the normal along (x, y, z) = (−0.83, 0.00, 0.55), where the film's relative permittivity is 8.5.", "In size, the largest longitudinal d is 1.6 pC/N, along (x, y, z) = (0.02, 0.00, 1.00). The largest voltage coefficient g of a plate with electrodes on its faces, which is d over the free crystal's permittivity, both along its normal, is 20.5 mV m/N, along (x, y, z) = (0.02, 0.00, 1.00). The largest shear coefficient of any cut is 2.8 pC/N in size, with the field along (x, y, z) = (−0.81, 0.00, 0.58), and the shear in the plane normal to the field. The hydrostatic coefficient, which is the polarisation that an equal pressure on all sides gives, is 0.0 pC/N in size.", "The electrons' and the atoms' parts largely cancel, so e and the figures that follow from it are rough."]}, "run_times": {"this_property": ["r²SCAN DFPT Γ-point phonons, permittivity and Born charges with their ground state (12 atoms, 60 k-points, 5×5×5 k-mesh for the density and further k-points of its own for the field's response): 1.8 min on 16 vCPUs (AMD EPYC).", "r²SCAN single point with Berry-phase polarisation, 9 runs (12 atoms, 4×4×4 k-mesh): 37 to 75 s each on 4 vCPUs (AMD EPYC), summing to 7.6 min.", "Together these used 59 vCPU-minutes."]}}